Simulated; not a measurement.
{"formula": "AsO2", "space_group": "P2_1/m", "property": "one free layer's structure and bands, and the energy to peel it off the crystal", "method": {"name": "r²SCAN+rVV10, with HSE06 for the gap that is marked so", "program": "dft", "known_error": "In our tests its exfoliation energies lay within the wide scatter of measurements for three crystals and 35% under the one measurement for a fourth, the gaps of 11 monolayers were on average a fifth narrower than tunnelling spectra give on a substrate (which itself narrows them), and the ionisation energies of three dichalcogenides were within 0.15 eV of the usual values on a substrate, so that with the narrow gaps their affinities came out 0.4 to 0.6 eV too large, while wide-gap BN's ionisation energy was 1.5 eV too small. Those tests were all without HSE06."}, "notes": ["X lies along the layer's a, and Y along its b.", "Here k is in the reciprocal vectors of the layer's cell.", "The layer's values leave out spin–orbit coupling.", "The shortest contact between the crystal's layers is O–O.", "The layer was relaxed with about 14 Å of vacuum between its images, keeping its symmetry, and wasn't tested for distortions or unstable vibrations. Its cell is converged to about 0.3% by its stress, with any steps made between relaxations in fixed cells.", "The space group and the ground state are the bulk crystal's, as are the sizes of the errors in the later notes, though their warnings about the method hold for the layer too.", "The remaining notes are on the crystal's structure and ground state.", "The gap in r²SCAN+rVV10 is typically 20 to 30% too narrow, by our tests."], "caution": "Some of these results are doubtful; see the notes after them.", "structure": {"free_layer": {"layer_group_in_its_standard_setting": "p2_1/m11", "cell": {"a": 4.646, "b": 6.775, "gamma": 90.0}, "columns": ["element", "x", "y", "height_Å"], "atoms": [["As", 0.7775, 0.25, -1.492], ["As", 0.7134, 0.75, -0.644], ["As", 0.2866, 0.25, 0.644], ["As", 0.2225, 0.75, 1.492], ["O", 0.7855, 0.5494, -1.53], ["O", 0.7855, 0.9506, -1.53], ["O", 0.1489, 0.25, -0.969], ["O", 0.3511, 0.75, -0.222], ["O", 0.6489, 0.25, 0.222], ["O", 0.8511, 0.75, 0.969], ["O", 0.2145, 0.0494, 1.53], ["O", 0.2145, 0.4506, 1.53]], "relaxed_in": "r²SCAN+rVV10"}, "bulk_crystal": {"cell": {"a": 4.611, "b": 6.761, "c": 5.31, "beta": 91.56}, "sites": [["As", "2e", 0.208, 0.25, 0.21], ["As", "2e", 0.7121, 0.25, 0.6156], ["O", "2e", 0.3454, 0.25, 0.5373], ["O", "2e", 0.8387, 0.25, 0.3121], ["O", "4f", 0.2058, 0.5519, 0.2124]], "relaxed_in": "r²SCAN+rVV10", "starting_structure": "a calculated one from the Alexandria database"}}, "values": {"exfoliation_energy_meV_per_Å2": 21.6, "exfoliation_energy_meV_per_atom": 56, "layer_band_gap_eV": 4.27, "layer_gap_is_direct": null, "layer_least_direct_gap_eV": 4.3, "layer_least_direct_gap_at": "a point near k = (0.22, 0.48)", "layer_band_gap_hse06_eV": 5.19, "layer_ionisation_energy_eV": 7.4, "layer_electron_affinity_eV": 3.13, "layer_magnetic_order": "none", "layer_thickness_between_outermost_nuclei_Å": 3.06, "layer_strain_when_freed_percent": {"least": 0.2, "greatest": 0.8}, "layer_spacing_in_the_crystal_Å": 5.31, "shortest_contact_between_layers_Å": 2.99}, "ground_state": {"method": "r²SCAN+rVV10", "program": "dft", "energy_above_hull_meV_per_atom": 33, "magnetic_order": "none"}, "notes_on_the_results": {"notes": ["The layer's gap comes out indirect, with its valence top at a point 0.9 of the way from Γ to Y and its conduction bottom at a point near k = (0.25, 0.5), but by under 0.1 eV, too little for the method to settle.", "In HSE06, by the DFT code, at the same positions and without spin–orbit coupling, the layer's gap is 5.19 eV, direct or nearly so. The crystal's gap in HSE06 is 4.96 eV.", "The remaining notes are on the crystal's structure and ground state.", "The crystal lies 33 meV per atom above another structure of this formula, a measured one (COD 9007637) in space group Pnma."]}, "run_times": {"this_property": ["r²SCAN+rVV10 single point, 2 runs (12 atoms): 11 s (20 k-points, cell with vacuum) and 13 s (100 k-points) on 4 vCPUs (AMD EPYC).", "r²SCAN+rVV10 relaxation in a fixed cell, 4 runs (12 atoms, 20 k-points, cell with vacuum, 6 steps): 8 to 9 s each on 16 vCPUs (AMD EPYC), summing to 35 s.", "r²SCAN+rVV10 single point, 5 runs (12 atoms): from 13 s to 25 s (both of those: 100 k-points) on 4 vCPUs, summing to 95 s.", "r²SCAN+rVV10 single point with band energies, 6 runs (12 atoms, 20 k-points, cell with vacuum): from 9 s (bands at 36 k-points) to 15 s (bands at 52 k-points) on 16 vCPUs (AMD EPYC), summing to 68 s.", "HSE06 single point with band energies, 2 runs (12 atoms): 12 s (36 k-points, bands at 4 k-points) and 19 s (12 k-points, bands at 8 k-points, cell with vacuum) on 16 vCPUs (AMD EPYC).", "Together these used 44 vCPU-minutes."]}}